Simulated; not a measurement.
{"series": "On surfaces of AlF₃, AlCl(CH₃)₂ hands one Cl to a metal atom that has 2 already, and leaves with one of the surface's halogen atoms", "what_changes": "the face or the site", "about": "These values are gathered from the members' own records, and the series may have further members that aren't given here. A pair of members is compared in the methods that have both. The methods disagree on it if two put it in opposite orders, each by more than any stated margin, and it's otherwise too close to tell if one is within that margin. Signs are counted likewise. A percentage is null where the mean size is within the margin. Agreement between methods doesn't show that they're right.", "quantities": [{"quantity": "the adsorption energy, in eV", "methods_and_checks": ["A model of a step in thermal atomic layer etching. Materials and reagents are varied systematically, so this pair needn't be a known or workable etch. A star marks what is bound to the surface. Each gas is the one written molecule, though some would condense or form dimers, as those of Al and Ga do strongly. Plane-wave PAW DFT on slabs in the DFT code, with no zero-point terms. A learned potential proposed the structures, r²SCAN+rVV10 converged them, and any other method is a single point on those. This sort missed our check against the temperatures at which chlorosilanes begin to exchange Cl for F on fluoride powders, which tests only an order. Over 14 cases, the path's highest point over the free reagent in r²SCAN+rVV10 put 16 of 22 like pairs (73%) in the measured order, where the mark was 75% and chance gives 50%. No other reagent or sort of surface was tested. Si(CH₃)₄, which doesn't react, lay above SiCl₄ on 5 of the 5 fluorides that have both values, where the mark was 5 of 6. No single step's measured barrier was found. RPBE has no dispersion term, so can put a state that dispersion binds, as it does a large adsorbed molecule, far too high. The methods' agreement is therefore also counted without it. A search with twice the effort and another seed led DFT to a highest saddle or a product over 0.1 eV lower in 8 of 28 repeated cases (by up to 1.19 eV), and to another sort of outcome in 3. On bare oxides alone, it found a lower one in 4 of 7. "], "members": [{"member": "α-AlF₃(01-12) at its fivefold site", "note": "F* + AlCl(CH₃)₂ → Cl* + AlF(CH₃)₂. The gas is bound as an adduct, by its Al to the surface's F. Once the gas had left, the ligand moved to another atom. The forms with several ligands are from one search alone. Its starting surface may be metastable. Its own record lists a doubt.", "r²SCAN+rVV10": -2.25, "HSE06-D3(BJ)": -2.16, "rev-vdW-DF2": -1.92, "RPBE": -0.95, "ωB97M-V": -2.19}, {"member": "α-AlF₃(01-12) at its sixfold site", "note": "F* + AlCl(CH₃)₂ → Cl* + AlF(CH₃)₂. The gas is bound as an adduct, by its Al to the surface's F. Once the gas had left, the ligand moved to another atom. The forms with several ligands are from one search alone. Its starting surface may be metastable.", "r²SCAN+rVV10": -2.28, "HSE06-D3(BJ)": -2.21, "rev-vdW-DF2": -1.96, "RPBE": -0.98, "ωB97M-V": -2.23}, {"member": "α-AlF₃(01-12) with one added AlF₃ unit", "note": "F* + AlCl(CH₃)₂ → Cl* + AlF(CH₃)₂. The gas is bound as an adduct, by its Al to the surface's F. The forms with several ligands are from one search alone. Its starting surface lies 0.1 eV above its lowest form. Its starting surface may be metastable.", "r²SCAN+rVV10": -2.3, "HSE06-D3(BJ)": -2.24, "rev-vdW-DF2": -2.0, "RPBE": -1.04, "ωB97M-V": -2.25}], "agreement": {"margin": 0.03, "all methods but RPBE": {"on_each_member's_sign": {"agree": 3, "disagree": 0}, "on_each_pair's_order": {"agree": 1, "disagree": 0, "too_close_to_tell": 2}}, "all methods": {"on_each_member's_sign": {"agree": 3, "disagree": 0}, "on_each_pair's_order": {"agree": 1, "disagree": 0, "too_close_to_tell": 2}}, "HSE06-D3(BJ) against r²SCAN+rVV10": {"on_each_member's_sign": {"agree": 3, "disagree": 0}, "on_each_pair's_order": {"agree": 1, "disagree": 0, "too_close_to_tell": 2}, "mean_difference": 0.0733, "mean_absolute_difference_as_percent_of_the_mean_size": 3.2, "mean_absolute_difference_in_changes_between_members_as_percent_of_their_mean_size": 60.0}, "rev-vdW-DF2 against r²SCAN+rVV10": {"on_each_member's_sign": {"agree": 3, "disagree": 0}, "on_each_pair's_order": {"agree": 1, "disagree": 0, "too_close_to_tell": 2}, "mean_difference": 0.317, "mean_absolute_difference_as_percent_of_the_mean_size": 13.9, "mean_absolute_difference_in_changes_between_members_as_percent_of_their_mean_size": 60.0}, "ωB97M-V against r²SCAN+rVV10": {"on_each_member's_sign": {"agree": 3, "disagree": 0}, "on_each_pair's_order": {"agree": 1, "disagree": 0, "too_close_to_tell": 2}, "mean_difference": 0.0533, "mean_absolute_difference_as_percent_of_the_mean_size": 2.3, "mean_absolute_difference_in_changes_between_members_as_percent_of_their_mean_size": 20.0}, "RPBE against r²SCAN+rVV10": {"on_each_member's_sign": {"agree": 3, "disagree": 0}, "on_each_pair's_order": {"agree": 1, "disagree": 0, "too_close_to_tell": 2}, "mean_difference": 1.29, "mean_absolute_difference_as_percent_of_the_mean_size": 56.5, "mean_absolute_difference_in_changes_between_members_as_percent_of_their_mean_size": 80.0}}}, {"quantity": "the reaction energy, in eV", "methods_and_checks": ["A model of a step in thermal atomic layer etching. Materials and reagents are varied systematically, so this pair needn't be a known or workable etch. A star marks what is bound to the surface. Each gas is the one written molecule, though some would condense or form dimers, as those of Al and Ga do strongly. Plane-wave PAW DFT on slabs in the DFT code, with no zero-point terms. A learned potential proposed the structures, r²SCAN+rVV10 converged them, and any other method is a single point on those. This sort missed our check against the temperatures at which chlorosilanes begin to exchange Cl for F on fluoride powders, which tests only an order. Over 14 cases, the path's highest point over the free reagent in r²SCAN+rVV10 put 16 of 22 like pairs (73%) in the measured order, where the mark was 75% and chance gives 50%. No other reagent or sort of surface was tested. Si(CH₃)₄, which doesn't react, lay above SiCl₄ on 5 of the 5 fluorides that have both values, where the mark was 5 of 6. No single step's measured barrier was found. RPBE has no dispersion term, so can put a state that dispersion binds, as it does a large adsorbed molecule, far too high. The methods' agreement is therefore also counted without it. A search with twice the effort and another seed led DFT to a highest saddle or a product over 0.1 eV lower in 8 of 28 repeated cases (by up to 1.19 eV), and to another sort of outcome in 3. On bare oxides alone, it found a lower one in 4 of 7. "], "members": [{"member": "α-AlF₃(01-12) at its fivefold site", "note": "F* + AlCl(CH₃)₂ → Cl* + AlF(CH₃)₂. Once the gas had left, the ligand moved to another atom. The forms with several ligands are from one search alone. Its starting surface may be metastable. Other bonds changed too, so its value isn't this step's."}, {"member": "α-AlF₃(01-12) at its sixfold site", "note": "F* + AlCl(CH₃)₂ → Cl* + AlF(CH₃)₂. Once the gas had left, the ligand moved to another atom. A first search with the ligand held on the reacting atom put it 1.0 eV higher in r²SCAN+rVV10. The forms with several ligands are from one search alone. Its starting surface may be metastable.", "r²SCAN+rVV10": 0.15, "HSE06-D3(BJ)": 0.11, "rev-vdW-DF2": 0.12, "RPBE": 0.24, "ωB97M-V": 0.1}, {"member": "α-AlF₃(01-12) with one added AlF₃ unit", "note": "F* + AlCl(CH₃)₂ → Cl* + AlF(CH₃)₂. Its starting surface may be metastable. The surfaces before and after are each in the lowest form that was found with the ligand on that atom, and not the path's own. In that form the metal atom has moved by 4.8 Å, and the value includes that.", "r²SCAN+rVV10": 0.31, "rev-vdW-DF2": 0.24, "RPBE": 0.34, "HSE06-D3(BJ)": 0.22, "ωB97M-V": 0.27}], "agreement": {"margin": 0.03, "all methods but RPBE": {"on_each_member's_sign": {"agree": 2, "disagree": 0}, "on_each_pair's_order": {"agree": 1, "disagree": 0}}, "all methods": {"on_each_member's_sign": {"agree": 2, "disagree": 0}, "on_each_pair's_order": {"agree": 1, "disagree": 0}}, "HSE06-D3(BJ) against r²SCAN+rVV10": {"on_each_member's_sign": {"agree": 2, "disagree": 0}, "on_each_pair's_order": {"agree": 1, "disagree": 0}, "mean_difference": -0.065, "mean_absolute_difference_as_percent_of_the_mean_size": 28.3, "mean_absolute_difference_in_changes_between_members_as_percent_of_their_mean_size": 31.2}, "rev-vdW-DF2 against r²SCAN+rVV10": {"on_each_member's_sign": {"agree": 2, "disagree": 0}, "on_each_pair's_order": {"agree": 1, "disagree": 0}, "mean_difference": -0.05, "mean_absolute_difference_as_percent_of_the_mean_size": 21.7, "mean_absolute_difference_in_changes_between_members_as_percent_of_their_mean_size": 25.0}, "ωB97M-V against r²SCAN+rVV10": {"on_each_member's_sign": {"agree": 2, "disagree": 0}, "on_each_pair's_order": {"agree": 1, "disagree": 0}, "mean_difference": -0.045, "mean_absolute_difference_as_percent_of_the_mean_size": 19.6, "mean_absolute_difference_in_changes_between_members_as_percent_of_their_mean_size": 6.3}, "RPBE against r²SCAN+rVV10": {"on_each_member's_sign": {"agree": 2, "disagree": 0}, "on_each_pair's_order": {"agree": 1, "disagree": 0}, "mean_difference": 0.06, "mean_absolute_difference_as_percent_of_the_mean_size": 26.1, "mean_absolute_difference_in_changes_between_members_as_percent_of_their_mean_size": 37.5}}}]}